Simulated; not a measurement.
{"formula": "TiV3Mo4", "space_group": "P4/mmm", "property": "relaxed structure and formation energy", "method": {"name": "r²SCAN", "program": "dft", "known_error": "On alloys and other crystals with few anions or none in our tests, it missed measured formation enthalpies by 0.05 eV per atom and volumes by 1.5% on average. Its competing phases and elements may have used any of our builds. Put on one zero, their energies agreed within 0.13 meV per atom in nine of ten, but about one magnetic run in fifty ended in another state."}, "notes": ["A learned potential took the relaxation's first steps, and DFT finished it. No distortion of lower symmetry was looked for, except any that an order of spins or orbitals brings, so the crystal may be unstable against one.", "The hull is built from a list of measured and predicted phases of these elements, in the same method. Most of those were relaxed by a learned potential and then loosely by DFT, which in a few left the potential's cell as it was.", "In our tests the cohesive energies of 22 transition metals missed by 0.4 eV per atom on average, and a compound carries its elements' errors in proportion.", "The states at the Fermi level are averaged over about 0.1 eV.", "A label such as V1 counts that element's sites, in the structure's order.", "The formation energy is relative to ω-Ti (lower in r²SCAN than its usual form), bcc V and bcc Mo.", "Our list of phases has no other structure of this formula, so none was compared."], "structure": {"cell": {"a": 4.347, "c": 6.18}, "sites": [["Ti", "1a", 0, 0, 0], ["V", "1b", 0, 0, 0.5], ["V", "1c", 0.5, 0.5, 0], ["V", "1d", 0.5, 0.5, 0.5], ["Mo", "4i", 0, 0.5, 0.2546]], "relaxed_in": "r²SCAN", "before_relaxation": {"source": "a calculated one from the Alexandria database", "space_group": "P4/mmm", "cell": {"a": 4.374, "c": 6.198}, "sites": [["Ti", "1a", 0, 0, 0], ["V", "1b", 0, 0, 0.5], ["V", "1c", 0.5, 0.5, 0], ["V", "1d", 0.5, 0.5, 0.5], ["Mo", "4i", 0, 0.5, 0.2541]]}}, "values": {"formation_energy_eV_per_atom": -0.09, "energy_above_hull_meV_per_atom": 40, "cohesive_energy_eV_per_atom": 5.24, "band_gap_eV": 0.0, "states_at_fermi_level_per_eV_per_atom": 1.05, "unenhanced_sommerfeld_coefficient_mJ_per_K2_per_mol_of_atoms": 2.47, "density_g_per_cm3": 8.31, "volume_Å3_per_atom": 14.6, "magnetic_order": "none", "dimensions_of_bonding": 3, "is_polar": false, "nearest_neighbours_Å": {"V–Mo": 2.65, "Ti–Mo": 2.68}, "neighbours": {"Ti": "8 Mo at 2.68 Å and 6 V (4 at 3.07 and 2 at 3.09 Å)", "V1": "8 Mo at 2.65 Å, 4 V at 3.07 Å and 2 Ti at 3.09 Å", "V2": "8 Mo at 2.68 Å, 4 Ti at 3.07 Å and 2 V at 3.09 Å", "V3": "8 Mo at 2.65 Å and 6 V (4 at 3.07 and 2 at 3.09 Å)", "Mo": "6 V (4 at 2.65 and 2 at 2.68 Å), 2 Ti at 2.68 Å and 6 Mo (1 at 3.03, 4 at 3.07 and 1 at 3.15 Å)"}, "lowest_mixture_of_other_formulas": [{"formula": "V3Mo2", "space_group": "R-3m", "share_of_atoms": 0.625, "formation_energy_eV_per_atom": -0.121, "structure_is_by_analogy": true}, {"formula": "TiMo2", "space_group": "I4/mmm", "share_of_atoms": 0.375, "formation_energy_eV_per_atom": -0.147, "structure_is_from": "OQMD"}], "energy_above_that_mixture_meV_per_atom": 40}, "notes_on_the_results": {"notes": ["No lower state came from starting with parallel or opposed spins."]}, "run_times": {"relaxation_and_ground_state": ["The learned potential PET-OMat, first guess at the structure, which DFT may not use (8 atoms): 11 s on 4 vCPUs (AMD EPYC).", "r²SCAN single point, 18 runs: from 6 s (8 atoms, 256 k-points, light settings) to 24 s (16 atoms, 128 k-points, spin-polarised, light settings) on 4 vCPUs, summing to 3.8 min.", "r²SCAN single point (16 atoms, 128 k-points, spin-polarised, light settings): 18 s on 16 vCPUs (AMD EPYC).", "r²SCAN relaxation (8 atoms, 360 k-points, 7 steps): 16 s on 4 vCPUs (AMD EPYC).", "r²SCAN relaxation (8 atoms, 720 k-points, 4 steps): 10 s on 16 vCPUs (AMD EPYC).", "r²SCAN single point with band energies (8 atoms, 392 k-points, bands at 186 k-points): 15 s on 4 vCPUs (AMD EPYC).", "Together these used 25 vCPU-minutes."]}}